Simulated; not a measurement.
{"formula": "FeIBr5", "space_group": "C2/c", "property": "band gap", "method": {"name": "HSE06, without phonons or spin–orbit coupling", "program": "dft", "known_error": "In our tests HSE06 left no gap in two magnets that are measured to have one of about 1 eV or more."}, "notes": ["The calculation keeps the crystal's symmetry, so it could miss a gap that needs orbitals or charges to order, or atoms to pair.", "The remaining notes are on the crystal's structure and ground state.", "r²SCAN+U+rVV10 can choose the wrong magnetic order, or give one to a crystal that really has none."], "caution": "The crystal's structure or ground state is in some doubt; see the notes after the results.", "structure": {"cell": {"a": 10.251, "b": 10.154, "c": 9.646, "beta": 108.63}, "sites": [["Fe", "4e", 0, 0.2384, 0.25], ["I", "4c", 0.25, 0.25, 0], ["Br", "4e", 0, 0.7341, 0.25], ["Br", "8f", 0.1311, 0.4025, 0.1642], ["Br", "8f", 0.1248, 0.1121, 0.4431]], "relaxed_in": "r²SCAN+U+rVV10 (U = 2.5 eV on Fe)", "starting_structure": "a calculated one from the Alexandria database"}, "values": {"band_gap_eV": 0.0, "sizes_of_the_largest_moments_within_atomic_spheres_μB": {"Fe": 3.85, "Br": 0.17}}, "ground_state": {"method": "r²SCAN+U+rVV10", "program": "dft", "energy_above_hull_meV_per_atom": 109, "band_gap_eV": 0.0, "band_gap_with_spin_orbit_eV": 0.0, "magnetic_order": "antiferromagnetic"}, "notes_on_the_results": {"notes": ["The valence and conduction bands overlap, by at least 0.52 eV.", "The remaining notes are on the crystal's structure and ground state.", "The crystal's relaxation moved far from the starting structure.", "The crystal comes out as a metal with its U, which suits insulators: a U favours moments, and an order of charges or orbitals that would open a gap can be missed."]}, "run_times": {"this_property": ["HSE06 single point with band energies, 2 runs (28 atoms, 6 k-points, bands at 9 k-points, spin-polarised): 1.7 to 2.3 min each on 32 vCPUs (Intel Xeon).", "PBEsol+U single point, 2 runs (28 atoms, 4 k-points, spin-polarised): 24 to 25 s each on 4 vCPUs (Intel Xeon).", "PBEsol+U search for the lowest filling of the orbitals (28 atoms, 4 k-points, spin-polarised, light settings): 4.4 min on 4 vCPUs (Intel Xeon).", "Together these used 2.5 vCPU-hours."]}}